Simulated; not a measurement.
{"formula": "K4Cu3F10", "space_group": "I4/mmm", "property": "altermagnetism and spin splitting", "method": {"name": "r²SCAN+U (U = 3 eV on Cu)", "program": "dft", "known_error": "Its classing of a given order agreed with a second analysis for all 137 antiferromagnets in our tests, so it is as sure as the calculated order and structure."}, "notes": ["The remaining notes are on the crystal's structure and ground state.", "In our tests on five chlorides and bromides, the gap in r²SCAN with a U was up to 1.5 eV too narrow. We have tested no fluoride, whose gap may be several eV too narrow.", "r²SCAN+U can choose the wrong magnetic order, or give one to a crystal that really has none."], "caution": "The crystal's structure or ground state is in some doubt; see the notes after the results.", "values": {"is_altermagnet": false, "largest_spin_moment_within_a_sphere_μB": 0.81}, "structure": {"cell": {"a": 4.137, "c": 27.82}, "sites": [["K", "4e", 0, 0, 0.3004], ["K", "4e", 0, 0, 0.4323], ["Cu", "2a", 0, 0, 0], ["Cu", "4e", 0, 0, 0.1381], ["F", "4c", 0, 0.5, 0], ["F", "4e", 0, 0, 0.0688], ["F", "4e", 0, 0, 0.2062], ["F", "8g", 0, 0.5, 0.1367]], "relaxed_in": "r²SCAN+U (U = 3 eV on Cu)", "starting_structure": "a calculated one from the Alexandria database"}, "ground_state": {"method": "r²SCAN+U", "program": "dft", "energy_above_hull_meV_per_atom": 21, "magnetic_order": "antiferromagnetic"}, "notes_on_the_results": {"notes": ["In the calculated order, spins are opposed in all of the Cu1–Cu2 pairs at 3.84 Å and in half of the Cu1–Cu1 pairs at 4.14 Å. An element's sites are numbered as they come in the structure. The real crystal's pattern can be another.", "It isn't an altermagnet, since a translation takes one spin's atoms to the other's, which makes the two spins' bands the same at every k-point. None of the orders that were searched is one.", "The remaining notes are on the crystal's structure and ground state.", "Learned potentials relaxed some other structures of this formula and put them higher, and DFT didn't calculate them, so one may still be lower.", "In its magnetic order, a distortion strains the crystal by up to 0.4%, which is averaged out in the structure that is given."]}}